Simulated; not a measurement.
{"fragment": "Al(MeCp)I2", "formula": "AlC6H7I2", "abbreviations": {"MeCp": "methylcyclopentadienyl, C6H7"}, "face": "D0₂₃-ZrAl₃(110)", "about": "Part of a network of reactions for the thermal atomic layer deposition of ZrAl3 on itself. The slab was cut from the crystal at rev-vdW-DF2's lattice (a = 4.007, c = 17.296 Å), and is 8.6 Å thick, with its lowest 57% of atoms held and Al outermost. In rev-vdW-DF2 it had the lowest surface energy of 26 endings of 5 low-index faces that aren't polar, each in its smallest cell, at chemical potentials midway between those of the film's equilibria with its two neighbouring solids. In rev-vdW-DF2's tests of this slab with Cl, CO and an adatom, a finer k-mesh than the energies' moved an energy of adsorption by up to 0.03 eV (1.9%), a wider cell (where the site was the same) by 0.01 eV (0.7%), and more held layers by 0.05 eV (3.6%), where the percentages are of those energies' mean size. The film is taken to be this form of the crystal, though it may grow in another, or be amorphous.", "method": "Plane-wave PAW DFT. rev-vdW-DF2 made the structures and vibrations, from starts that learned potentials proposed, and r²SCAN+rVV10, optB88-vdW and RPBE are single points on those structures. optB88-vdW is close kin to rev-vdW-DF2, so their agreement shows little, and RPBE has no dispersion, so it binds large fragments too weakly. A star marks what is adsorbed. Each fragment is alone in its cell on a clean face, where a film that grows is crowded and rough. Energies are electronic, with no zero-point energy unless they say so. The slab is Al66Zr18, with its lowest 48 atoms held, in a cell of 1.47 nm² by 25 Å, with a dipole correction. Its k-mesh is 2×2 shifted for structures and 3×3 shifted for energies, which are extrapolated from a Gaussian smearing of 0.2 eV. Each energy had a search for lower electronic states. rev-vdW-DF2's also tested for a magnet, and the other methods have spin only where it found one. Free molecules and solids were relaxed in rev-vdW-DF2 too, in cells and meshes of their own, and each method has one cutoff for them and the slab. Atoms count as bonded within 1.22 times the sum of their covalent radii plus 0.1 Å, and hollows of different stacking aren't told apart. Wavenumbers are with the slab held still, so by the reduced mass the stretch of a bond to one of its atoms is too low, by up to about half where that atom is much the lighter.", "search": "The learned potential PET-MAD relaxed 112 starts, which were made by docking it at random sites. It then tried 96 changes to the lowest. Another learned potential relaxed 144 more starts. DFT relaxed 5 of the proposed structures.", "known_errors": ["Against 9 binding energies of H, O and small molecules on Ru, Rh and Ir, derived from measurements, the mean absolute error was 0.33 eV (29% of the mean size) in rev-vdW-DF2, 0.49 (43%) in r²SCAN+rVV10, 0.33 (29%) in optB88-vdW and 0.29 (25%) in RPBE. In rev-vdW-DF2, all of them were too strong. RPBE's error is mostly that of NH₃ and two alkanes, which it binds too weakly or not at all. In rev-vdW-DF2, 7 differences between them of over 0.2 eV (0.61 on average) were 25% off, and 100% had the right sign. So rev-vdW-DF2 missed our pass mark (0.2 eV and 25%, with differences under 50% off and 85% right in sign). Trends between faces are barely tested. No measured case had a halogen, a precursor or a large ligand, or was on Mo or a compound.", "In all 26 whole reactions that were checked against tabulated enthalpies (of metal halides, carbonyls and RuO₄), all four methods put the way from the gaseous precursor to the film too far uphill, by a mean 1.6 to 1.9 eV a molecule (47% to 57% of the mean size). Their spread doesn't show this error, and how it's shared among the steps is unknown.", "A random 75 early fragments were searched again, about three times as hard and from another seed. In rev-vdW-DF2 that found a state over 0.1 eV lower (3% of a mean formation energy) in 6 of them, by at most 0.8 eV. The larger ones among them had had about 50 to 65 starts on PET-MAD, where later ones have 112."], "first_starts_that_became_something_else_on_PET-MAD": {"Al(MeCp)I* + I*": 48, "Al(MeCp)* + 2 I*": 19}, "adsorption_energy_eV": {"reaction": "Al(MeCp)I2(g) → Al(MeCp)I2*", "rev-vdW-DF2": -2.51, "r²SCAN+rVV10": -2.45, "optB88-vdW": -2.51, "RPBE": -1.0, "range": "1.51 eV, 71% of their mean size (0.06 eV without RPBE)", "signs": "agree"}, "formation_energy_eV": {"reaction": "Al(solid) + 6 CH4(g) + 2 HI(g) → Al(MeCp)I2* + 9.5 H2(g)", "rev-vdW-DF2": 1.82, "r²SCAN+rVV10": 2.52, "optB88-vdW": 1.61, "RPBE": 4.27, "range": "2.66 eV, 104% of their mean size (0.91 eV without RPBE)", "signs": "agree"}, "desorption": {"about": "Whole, by detailed balance with an ideal gas, assuming that every collision sticks with no barrier, on 15 sites a nm². It may react sooner. The adsorbate's atoms vibrate harmonically on a rigid slab, with imaginary modes and those under 50 cm⁻¹ raised to that, which understates the entropy of what is loosely bound.", "°C": [200, 300, 400], "rev-vdW-DF2_zero_point_change_on_adsorbing_eV": -0.03, "free_energy_of_adsorption_at_10_Pa_eV": {"rev-vdW-DF2": [-1.1, -0.81, -0.53], "r²SCAN+rVV10": [-1.04, -0.75, -0.47], "optB88-vdW": [-1.1, -0.81, -0.53], "RPBE": [0.41, 0.7, 0.98]}, "log10_rate_constant_per_s": {"rev-vdW-DF2": [-8.0, -3.5, -0.4], "r²SCAN+rVV10": [-7.4, -3.0, 0.0], "optB88-vdW": [-8.1, -3.6, -0.4], "RPBE": [8.0, 9.7, 10.9], "range": [16.1, 13.3, 11.3], "range_without_RPBE": [0.7, 0.6, 0.4]}}, "in_rev-vdW-DF2": {"bonded": "Al to 4 Al and 1 Zr; I to 1 Al (×2)", "bonds_to_the_slab_Å": {"Al1–Zr(s)": [2.81], "Al1–Al(s)": [2.95, 2.96, 3.11, 3.13], "I15–Al(s)": [2.85], "I16–Al(s)": [2.79]}, "own_bonds_Å": {"C2–C6": 1.49, "C6–C7": 1.4, "C7–C9": 1.44, "C9–C11": 1.39, "Al1–C13": 2.16, "C6–C13": 1.45, "C11–C13": 1.45, "Al1–I15": 2.82, "Al1–I16": 2.86}, "bader_charge_e": -1.19, "bader_charges_e": {"Al1": 0.96, "C2": 0.02, "C6": -0.07, "C7": -0.21, "C9": -0.19, "C11": -0.12, "C13": -0.46, "I15": -0.71, "I16": -0.71}, "work_function_eV": {"clean": 4.21, "with_it": 4.04}, "d_band_centre_of_the_bonded_atoms_when_clean_eV": 1.24, "largest_move_of_a_slab_atom_Å": 0.12, "wavenumbers_cm-1": "20 35 40 68 72 77 87 99 103 115 136 160 179 195 216 284 333 353 576 597 617 748 753 806 822 864 913 957 991 1008 1018 1069 1181 1208 1309 1354 1365 1405 1416 1434 1481 2931 2981 3009 3083 3100 3112 3128", "poses_and_their_eV_above_it_on_the_structures_mesh": [["Al to 4 Al and 1 Zr; I to 1 Al (×2)", 0.0], ["Al to 4 Al and 1 Zr; I to 1 Al (×2)", 0.06]], "structure_Å": "Al1 0.00 0.00 1.41; C2 -3.17 -0.59 3.32; H3 -3.11 -0.73 4.41; H4 -2.79 -1.52 2.86; H5 -4.24 -0.49 3.05; C6 -2.40 0.61 2.91; C7 -2.93 1.78 2.35; H8 -3.98 1.96 2.15; C9 -1.90 2.80 2.33; H10 -2.06 3.84 2.08; C11 -0.73 2.24 2.84; H12 0.22 2.75 3.01; C13 -0.98 0.84 3.14; H14 -0.42 0.29 3.90; I15 2.56 0.36 2.55; I16 0.01 -2.63 2.55; Zr(s) -0.24 0.24 -1.38; Al(s) -0.67 2.71 0.05; Al(s) -2.74 0.65 0.05; Al(s) 2.45 -0.31 -0.22; Al(s) 0.37 -2.44 -0.22"}, "doubts": ["Some of these results are doubtful; see the notes after them."], "notes_on_the_results": {"doubts": ["In DFT 1 of its 5 starts didn't stay whole, and the lowest of those became Al(MeCp)I* + I*, so this minimum may be a high and short-lived one, whose energy is no guide to how strongly the face binds it."]}, "run_times": ["a search for a fragment's poses with the learned potential PET-MAD (100 atoms): 1,442 s on 16 vCPUs (Intel Xeon).", "relaxations with a learned potential, and not DFT (100 atoms): 31 s on one shared H100.", "rev-vdW-DF2 relaxation of a slab, 6 runs (84 to 100 atoms): 34 to 595 s each on 16 vCPUs (AMD EPYC, Intel Xeon).", "rev-vdW-DF2 single point on a slab, with a search for lower electronic states, 3 runs (84 to 100 atoms): 63 to 468 s each on 16 vCPUs (AMD EPYC, Intel Xeon).", "r²SCAN+rVV10 single point on a slab, with a search for lower electronic states, 2 runs (84 to 100 atoms): 99 to 122 s each on 16 vCPUs (AMD EPYC).", "optB88-vdW single point on a slab, with a search for lower electronic states, 2 runs (84 to 100 atoms): 56 to 110 s each on 16 vCPUs (AMD EPYC, Intel Xeon).", "RPBE single point on a slab, with a search for lower electronic states, 2 runs (84 to 100 atoms): 31 to 81 s each on 16 vCPUs (AMD EPYC, Intel Xeon).", "rev-vdW-DF2 force constants of an adsorbate by finite differences in the DFT code, 3 runs (100 atoms): 632 to 844 s each on 16 vCPUs (AMD EPYC, Intel Xeon)."]}